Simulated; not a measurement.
{"formula": "Ba5Ru2O10", "space_group": "P6_3/mmc", "property": "Raman spectrum", "method": {"name": "harmonic modes at Γ, from force constants by displacements in r²SCAN", "program": "The DFT code, with our own scripts for the modes and their symmetries", "known_error": "In our tests on 11 magnets with a gap, ten of them with a U, half of 62 measured Raman lines were met within 1.2%, and nine in ten within 3.8%; none of those crystals had an imaginary mode at Γ."}, "notes": ["Only a few kinds of bond are examined in naming a mode's motion, so it may also stretch others.", "At third order the DFT code takes a magnet only in a GGA without a U, whose gap is usually far too narrow, and the response may then be several times too large.", "The magnetic order has less symmetry than the atoms, and the modes are averaged over its domains, so any splitting that it causes is left out.", "Scattering by magnons is left out.", "The remaining notes are on the crystal's structure and ground state.", "A real form can lie above another if it is made at high pressure or temperature. DFT can also misrank two forms, as r²SCAN puts rutile above anatase, and hcp Co above bcc.", "r²SCAN can choose the wrong magnetic order, or give one to a crystal that really has none."], "caution": "Some of these results are doubtful; see the notes after them.", "values": {"lines_allowed_by_symmetry": 22, "strongest_line_cm-1": null, "strongest_line_percent_of_area": null, "strongest_line_efficiency_1e-9_per_cm_per_sr": null, "total_efficiency_1e-9_per_cm_per_sr": null, "lines": [{"frequency_cm-1": 48, "symmetry": "E2g", "kinetic_energy_and_motion": "Ba 71%, Ru 18%"}, {"frequency_cm-1": 88, "symmetry": "E1g", "kinetic_energy_and_motion": "Ba 83%"}, {"frequency_cm-1": 92, "symmetry": "E2g", "kinetic_energy_and_motion": "Ba 87%"}, {"frequency_cm-1": 104, "symmetry": "A1g", "kinetic_energy_and_motion": "Ba 99%"}, {"frequency_cm-1": 108, "symmetry": "E1g", "kinetic_energy_and_motion": "O 54%, Ru 28%, Ba 19%; turns Ru₂O₉ groups"}, {"frequency_cm-1": 116, "symmetry": "E2g", "kinetic_energy_and_motion": "Ba 78%"}, {"frequency_cm-1": 120, "symmetry": "E1g", "kinetic_energy_and_motion": "Ba 95%"}, {"frequency_cm-1": 125, "symmetry": "E2g", "kinetic_energy_and_motion": "Ba 57%, O 27%, Ru 16%"}, {"frequency_cm-1": 143, "symmetry": "A1g", "kinetic_energy_and_motion": "Ba 99%"}, {"frequency_cm-1": 184, "symmetry": "E2g", "kinetic_energy_and_motion": "O 92%; bends Ru₂O₉ groups"}, {"frequency_cm-1": 233, "symmetry": "A1g", "kinetic_energy_and_motion": "Ru 78%, O 22%; bends Ru₂O₉ groups"}, {"frequency_cm-1": 252, "symmetry": "E1g", "kinetic_energy_and_motion": "O 54%, Ru 43%; bends Ru₂O₉ groups"}, {"frequency_cm-1": 309, "symmetry": "E1g", "kinetic_energy_and_motion": "O 89%; bends Ru₂O₉ groups"}, {"frequency_cm-1": 314, "symmetry": "E2g", "kinetic_energy_and_motion": "O 96%; bends Ru₂O₉ groups"}, {"frequency_cm-1": 367, "symmetry": "A1g", "kinetic_energy_and_motion": "O 94%; bends Ru₂O₉ groups"}, {"frequency_cm-1": 367, "symmetry": "E2g", "kinetic_energy_and_motion": "O 84%, Ru 15%; bends Ru₂O₉ groups"}, {"frequency_cm-1": 426, "symmetry": "E1g", "kinetic_energy_and_motion": "O 100%; stretches Ru–O antisymmetrically"}, {"frequency_cm-1": 490, "symmetry": "E2g", "kinetic_energy_and_motion": "O 90%; stretches Ru–O"}, {"frequency_cm-1": 572, "symmetry": "A1g", "kinetic_energy_and_motion": "O 89%; stretches Ru–O symmetrically"}, {"frequency_cm-1": 584, "symmetry": "E1g", "kinetic_energy_and_motion": "O 91%; stretches Ru–O antisymmetrically"}, {"frequency_cm-1": 595, "symmetry": "E2g", "kinetic_energy_and_motion": "O 86%; stretches Ru–O antisymmetrically"}, {"frequency_cm-1": 734, "symmetry": "A1g", "kinetic_energy_and_motion": "O 93%; stretches Ru–O symmetrically"}], "optical_modes_by_where_symmetry_allows_them": {"Raman": "6A1g + 7E1g + 9E2g", "infrared": "7A2u + 9E1u", "neither Raman nor infrared": "A1u + 2A2g + 7B1g + 2B1u + B2g + 7B2u + 8E2u"}}, "structure": {"cell": {"a": 5.969, "c": 17.891}, "sites": [["Ba", "2c", "1/3", "2/3", 0.25], ["Ba", "4e", 0, 0, 0.1355], ["Ba", "4f", "1/3", "2/3", 0.0155], ["Ru", "4f", "1/3", "2/3", 0.6733], ["O", "2a", 0, 0, 0], ["O", "6h", 0.813, 0.626, 0.25], ["O", "12k", 0.4878, 0.9756, 0.6165]], "relaxed_in": "r²SCAN", "starting_structure": "a measured one from the Crystallography Open Database"}, "ground_state": {"method": "r²SCAN", "program": "dft", "energy_above_hull_meV_per_atom": 9, "magnetic_order": "antiferromagnetic"}, "notes_on_the_results": {"notes": ["The run for the Raman lines' strengths gave no result.", "An imaginary frequency means that in r²SCAN the crystal would distort along that vibration. Moving the atoms along the vibration at 108i cm⁻¹ would lower the space group to Cmc2_1 or C222_1, or further, depending on how its components are combined.", "An imaginary mode, E2u at 108i cm⁻¹, isn't Raman-active, and so isn't among the lines.", "Its harmonic spectrum, by frozen waves, has a mode of 112i cm⁻¹ at M, so the crystal may distort at 0 K, and all of this is for the undistorted structure.", "The remaining notes are on the crystal's structure and ground state.", "The crystal lies 9 meV per atom above another structure of this formula, one built by analogy with a form of Ba₅Nb₂O₁₀, in space group C222_1.", "Without a U, the gap in r²SCAN of a compound with moments on an open d shell can be several times too narrow.", "The ground state leaves out spin–orbit coupling, which is strong on Ru, and can change or remove the moments, and with them the order and any gap."]}, "run_times": {"this_property": ["r²SCAN finite-difference Γ-point phonons with their ground state (68 atoms, 30 k-points, spin-polarised): 3.5 h on 16 vCPUs (AMD EPYC).", "PBEsol single point (68 atoms, 12 k-points, spin-polarised): 18 s on 16 vCPUs (AMD EPYC).", "PBEsol DFPT Raman tensors and χ⁽²⁾ with their ground state, stopped by an error (68 atoms, 24 k-points, spin-polarised): 37 min on 32 vCPUs (AMD EPYC).", "Together these used 76 vCPU-hours."]}}